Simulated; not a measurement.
{"formula": "Ru2CuZn", "space_group": "P4mm", "property": "relaxed structure and formation energy", "method": {"name": "r²SCAN", "program": "dft", "known_error": "On alloys and other crystals with few anions or none in our tests, it missed measured formation enthalpies by 0.05 eV per atom and volumes by 1.5% on average. Its competing phases and elements may have used any of our builds. Put on one zero, their energies agreed within 0.13 meV per atom in nine of ten, but about one magnetic run in fifty ended in another state."}, "notes": ["A learned potential took the relaxation's first steps, and DFT finished it. No distortion of lower symmetry was looked for, except any that an order of spins or orbitals brings, so the crystal may be unstable against one.", "The hull is built from a list of measured and predicted phases of these elements, in the same method. Most of those were relaxed by a learned potential and then loosely by DFT, which in a few left the potential's cell as it was.", "In our tests the cohesive energies of 22 transition metals missed by 0.4 eV per atom on average, and a compound carries its elements' errors in proportion.", "The states at the Fermi level are averaged over about 0.1 eV.", "A label such as Ru1 counts that element's sites, in the structure's order.", "The formation energy is relative to hcp Ru, fcc Cu and hcp Zn.", "Our list of phases has no other structure of this formula, so none was compared."], "values": {"formation_energy_eV_per_atom": 0.001, "energy_above_hull_meV_per_atom": 71, "cohesive_energy_eV_per_atom": 4.49, "band_gap_eV": 0.0, "states_at_fermi_level_per_eV_per_atom": 0.47, "unenhanced_sommerfeld_coefficient_mJ_per_K2_per_mol_of_atoms": 1.1, "density_g_per_cm3": 10.54, "volume_Å3_per_atom": 13.04, "magnetic_order": "none", "dimensions_of_bonding": 3, "is_polar": true, "nearest_neighbours_Å": {"Cu–Zn": 2.51, "Ru–Ru": 2.55}, "neighbours": {"Ru1": "8 Ru (4 at 2.55 and 4 at 2.76 Å) and 4 Zn at 2.67 Å [cuboctahedron]", "Ru2": "8 Ru (4 at 2.55 and 4 at 2.76 Å) and 4 Cu at 2.65 Å [cuboctahedron]", "Cu": "4 Zn at 2.51 Å, 4 Ru at 2.65 Å and 4 Cu at 2.76 Å [cuboctahedron]", "Zn": "4 Cu at 2.51 Å, 4 Ru at 2.67 Å and 4 Zn at 2.76 Å [cuboctahedron]"}, "lowest_mixture_of_other_formulas": [{"formula": "RuCuZn2", "space_group": "P4/mmm", "share_of_atoms": 0.4, "formation_energy_eV_per_atom": -0.137, "structure_is_from": "Alexandria"}, {"formula": "Ru", "share_of_atoms": 0.4}, {"formula": "Cu3Zn", "space_group": "Pm-3m", "share_of_atoms": 0.2, "formation_energy_eV_per_atom": -0.076, "structure_is_by_analogy": true}], "energy_above_that_mixture_meV_per_atom": 71}, "structure": {"cell": {"a": 2.76, "c": 6.846}, "sites": [["Ru", "1a", 0, 0, 0], ["Ru", "1b", 0.5, 0.5, 0.2408], ["Cu", "1a", 0, 0, 0.5026], ["Zn", "1b", 0.5, 0.5, 0.7331]], "relaxed_in": "r²SCAN", "before_relaxation": {"source": "a calculated one from the Alexandria database", "space_group": "P4mm", "cell": {"a": 2.787, "c": 6.983}, "sites": [["Ru", "1a", 0, 0, 0], ["Ru", "1b", 0.5, 0.5, 0.2391], ["Cu", "1a", 0, 0, 0.4994], ["Zn", "1b", 0.5, 0.5, 0.734]]}}, "notes_on_the_results": {"notes": ["No lower state came from starting with parallel or opposed spins."]}, "run_times": {"relaxation_and_ground_state": ["The learned potential PET-MAD, first guess at the structure, which DFT may not use (4 atoms): 11 s on 4 vCPUs (AMD EPYC).", "r²SCAN single point, 12 runs: from 6 s (4 atoms, 600 k-points, light settings) to 46 s (8 atoms, 300 k-points, spin-polarised, light settings) on 4 vCPUs (Intel Xeon), summing to 3.6 min.", "r²SCAN relaxation (4 atoms, 726 k-points, 8 steps): 22 s on 4 vCPUs (Intel Xeon).", "r²SCAN relaxation (4 atoms, 4,046 k-points, 4 steps): 8 s on 16 vCPUs (AMD EPYC).", "r²SCAN single point with band energies (4 atoms, 784 k-points, bands at 355 k-points): 15 s on 4 vCPUs (Intel Xeon).", "Together these used 20 vCPU-minutes."]}}